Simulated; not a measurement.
{"formula": "CaBi6V4O20", "space_group": "P-1", "property": "point defect", "of": {"defect": "V on Bi's site", "site": ["Bi", "2i", 0.1975, 0.7113, 0.6714]}, "method": {"name": "HSE06 supercell at one k-point, with the atoms held where r²SCAN left them after a search in PBEsol, and corrected for its size", "program": "VASP 6.6.1, with our DFT code for the band gap and the permittivities, and pydefect 0.10.1 for the correction"}, "notes": ["Only the nearest neighbours are listed, so longer bonds may be left out.", "The remaining notes are on the crystal's structure and ground state.", "With spin–orbit coupling a gap in r²SCAN is usually too narrow, so it needn't be nearer the real one than the gap without."], "caution": "Some of these results are doubtful; see the notes after them.", "values": {"host_band_gap_eV": 3.98, "stable_charges": [2, 1, 0, -2], "transition_levels": [{"charges": "+2/+1", "above_valence_band_eV": 1.56, "below_conduction_band_eV": 2.42}, {"charges": "+1/0", "above_valence_band_eV": 2.3, "below_conduction_band_eV": 1.68}, {"charges": "0/-2", "above_valence_band_eV": 3.21, "below_conduction_band_eV": 0.78}]}, "structure": {"cell": {"a": 7.069, "b": 7.882, "c": 9.441, "alpha": 106.35, "beta": 94.35, "gamma": 112.91}, "sites": [["Ca", "1a", 0, 0, 0], ["Bi", "2i", 0.1975, 0.7113, 0.6714], ["Bi", "2i", 0.3491, 0.1334, 0.5214], ["Bi", "2i", 0.4205, 0.7896, 0.0699], ["V", "2i", 0.0553, 0.2704, 0.7635], ["V", "2i", 0.3363, 0.3845, 0.2543], ["O", "2i", 0.0611, 0.8052, 0.4214], ["O", "2i", 0.0961, 0.2243, 0.2652], ["O", "2i", 0.1181, 0.8355, 0.1341], ["O", "2i", 0.1653, 0.5232, 0.8351], ["O", "2i", 0.2462, 0.1882, 0.7595], ["O", "2i", 0.3366, 0.9094, 0.8939], ["O", "2i", 0.3449, 0.2925, 0.0697], ["O", "2i", 0.3565, 0.6188, 0.3082], ["O", "2i", 0.4488, 0.9651, 0.6286], ["O", "2i", 0.4675, 0.6226, 0.6332]], "relaxed_in": "r²SCAN", "starting_structure": "a calculated one from the Materials Cloud three-dimensional crystals database, as copied in the data set Massive Atomic Diversity"}, "ground_state": {"method": "r²SCAN", "program": "our DFT code", "energy_above_hull_meV_per_atom": 0, "magnetic_order": "none"}, "notes_on_the_results": {"notes": ["Charges from +2 to −2 were calculated, in a supercell of 93 atoms whose images lie 10.5 Å apart. There, at one mean-value k-point, away from Γ, VASP relaxed 29 defect structures with PBEsol, and then, with r²SCAN, the best at each charge that the defect held. A relaxation stops, often at its first step in the second functional, once it is predicted to gain under 4 meV more in the first or 8 meV in the second, and that gain is counted. One that runs out of steps may have up to 50 meV left. The size correction (after Kumagai and Oba) uses a static permittivity of 23 to 79 by axis. Of three sites it is on the one that is lowest at a charge of +2, by 0.11 and 1.14 eV in PBEsol. Its other charges were started only there, and on another site its levels may differ.", "VASP then ran HSE06 on five of the defect's structures and on the perfect cell, with the atoms held. Those are the states that were stable in r²SCAN or might become so, with any other spin that lay lowest in PBEsol but that neither of the two could hold, and the hybrid hasn't tested any other charge. The valence-band top is the perfect cell's highest level, moved by r²SCAN's step from its k-point to the true top, and the gap of 4.0 eV is HSE06's by our DFT code. These values leave out spin–orbit coupling, which narrows the ground state's gap by 0.16 eV.", "As the Fermi level rises through the gap, the defect's charge goes from +2 to +1, then 0, then −2. (+2/+1) lies 1.56 eV above the valence-band top and 2.42 eV below the conduction-band bottom. (+1/0) lies 2.30 eV above the valence-band top and 1.68 eV below the conduction-band bottom. (0/−2) lies 3.21 eV above the valence-band top and 0.78 eV below the conduction-band bottom. It takes more than one electron at once (negative U), and there the charge −1 lies 0.19 eV higher.", "Counting from the valence-band top, the study from r²SCAN's energies, in the same gap, has (+2/+1) at 2.00 eV; (+1/0) at 2.49 eV; (0/−1) at 3.18 eV; (−1/−2) at 3.81 eV.", "At a charge of +2, it has 5 O at 1.68 to 1.96 Å, where Bi had 5 O at 2.11 to 2.40 Å, and lies 0.5 Å off the site, and 2 O atoms have moved 0.9 to 1.1 Å towards the defect's site. At a charge of +1, with one unpaired electron and 85% of the atoms' spin on one V, it has 5 O at 1.69 to 1.98 Å, where Bi had 5 O at 2.11 to 2.40 Å, and lies 0.5 Å off the site, and 2 O atoms have moved 0.9 to 1.1 Å towards the defect's site. At a charge of 0, with two unpaired electrons and 88% of the atoms' spin on one V, it has 5 O at 1.84 to 2.12 Å, where Bi had 5 O at 2.11 to 2.40 Å, and lies 0.4 Å off the site, and 2 O atoms have moved 0.7 to 0.9 Å towards the defect's site. At a charge of −2, with four unpaired electrons and 62% of the atoms' spin on one V, it has 5 O at 1.98 to 2.12 Å, where Bi had 5 O at 2.11 to 2.40 Å, and lies 0.4 Å off the site.", "At a charge of +2, HSE06 leaves a force of 1.0 eV/Å, net of any in the perfect cell, on an atom, so that state might gain up to some tenths of an eV by relaxing.", "At a charge of +2 at least one starting structure didn't settle, or rearranged the whole cell, and is left out. Where V has a partly filled d or f shell, its levels are less sure, since its structures and spins come from semilocal functionals, and a hybrid too can misplace such a shell.", "In the study in r²SCAN, the last electron at a charge of −2 is bound hardly more deeply, if at all, than one that traps itself in the perfect crystal, which gains 0.64 eV with its self-interaction avoided. So it may belong or pass to the host, and that charge may not be stable. In such a compound of Bi and V, HSE06's gap may be too wide as well as too narrow, and the levels' depths err with it.", "The remaining notes are on the crystal's structure and ground state.", "The ground state's band edges weren't searched for again with spin–orbit coupling, so its gap with that may be too wide.", "Without spin–orbit coupling, a wide gap in r²SCAN of an oxide of Bi is typically within about 10% of the measured edge of absorption."], "on_the_method": {"known_error": "This sort of defect wasn't checked systematically, but donors' levels deeper than 0.1 eV were 0.3 eV from measured ones on average, and anion vacancies' 0.5 eV."}}, "run_times": {"this_property": ["Our DFT code, r²SCAN single point (31 atoms, 24 k-points): 11 s on 16 vCPUs (AMD EPYC).", "Our DFT code, HSE06 single point with band energies (31 atoms, 18 k-points, bands at 4 k-points): 3.7 min on 16 vCPUs (AMD EPYC).", "Our DFT code, r²SCAN single point with band energies (31 atoms, 48 k-points, bands at 4 k-points): 14 s on 16 vCPUs (AMD EPYC).", "Our DFT code, r²SCAN DFPT Γ-point phonons, permittivity and Born charges with their ground state (31 atoms, 24 k-points, further k-points of its own for the field's response): 2.0 min on 16 vCPUs (AMD EPYC).", "Our DFT code, r²SCAN DFPT Γ-point phonons with their ground state (31 atoms, 100 k-points): 6.3 min on 16 vCPUs (AMD EPYC).", "pydefect, finite-size charge corrections, 30 runs: 2 to 4 s each on 4 vCPUs, summing to 83 s.", "Its runs, timed or not, include those on the perfect crystal, and the semilocal search for the defect's structures."]}}